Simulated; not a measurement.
{"formula": "TiAgAu", "space_group": "P4/nmm", "property": "optical response and colour of a metal", "method": {"name": "r²SCAN", "program": "dft", "known_error": "In our tests on 21 metals, its reflectance near 633 nm missed the measured one by 4 percentage points in the median, but by 19 to 28 in copper, TiN and AuAl₂, and in an earlier test by 38 in VN."}, "notes": ["The spectrum is that of independent particles, without local fields or spin–orbit coupling. The free electrons' damping isn't calculated, but taken as 0.1 eV. The transitions between bands are smeared by 0.1 eV, and their lifetimes, which would smooth peaks and dips, are left out.", "A reflectance is a flat surface's at normal incidence, and the colour is that of its mirror reflection in daylight. They and ε are means over polarisations. The film is free-standing and has that mean ε, and the sunlight is AM1.5G. The sphere is far smaller than the wavelength, and a value for a range is a mean over photon energy. The dip is the lowest clear local minimum from 390 to 750 nm, and its place is only rough.", "r²SCAN puts the filled d bands of Ag and Au too high, so any transitions from them begin too low, in a true metal by some tenths of an eV.", "The lowest plasmon is taken as the first energy at which ε₁ rises through zero with an ε₂ under 2, or under 5 if that zero is sharp. The strongest peak of energy loss can lie far higher. Over 8 eV ε₁ often grazes zero, so the plasmon can be many eV wide, and another zero could have counted. Its energy hasn't been tested against measurement."], "values": {"unscreened_plasma_energy_of_free_electrons_eV": 4.2, "least_unscreened_plasma_energy_over_polarisations_eV": 2.95, "polarisation_of_plasmon_and_onset": "across c", "lowest_plasmon_eV": 11.4, "interband_onset_eV": null, "reflectance_percent": {"450 nm": 55, "550 nm": 59, "633 nm": 65, "650 nm": 66}, "permittivity_at_633_nm": {"ε1": -9.6, "ε2": 23}, "dip_in_reflectance": {"wavelength_nm": 470, "reflectance_percent": 53}, "interband_ε2": {"0.5 eV": 46, "0.75 eV": 38, "1 eV": 37, "1.25 eV": 32, "1.5 eV": 37, "2 eV": 21, "3 eV": 12, "5 eV": 6.2}, "plasmonic_quality_−ε1/ε2_at_633_nm": 0.42, "colour_CIELAB": {"L*": 82, "a*": 2, "b*": 4, "C*": 4}, "sunlight_absorbed_by_an_opaque_piece_percent": 38, "daylight_through_a_10_nm_film_percent": 22, "width_of_hyperbolic_range_eV": 0.0, "absorption_of_a_small_sphere_in_water_um2_per_um3": {"400 to 700 nm": 15, "700 to 1350 nm": 3.9}, "mean_interband_ε2_from_800_to_2500_nm": 36}, "structure": {"origin_choice": 2, "cell": {"a": 3.304, "c": 9.347}, "sites": [["Ti", "2c", 0.25, 0.25, 0.0873], ["Ag", "2c", 0.25, 0.25, 0.4171], ["Au", "2c", 0.25, 0.25, 0.761]], "relaxed_in": "r²SCAN", "starting_structure": "a calculated one from the Alexandria database"}, "ground_state": {"method": "r²SCAN", "program": "dft", "energy_above_hull_meV_per_atom": 50, "magnetic_order": "none"}, "notes_on_the_results": {"notes": ["The free electrons' plasma energy is 4.20 eV (4.7 across c and 3.0 along c). The plasmon is given for light polarised across c, where the crystal conducts best. That polarisation's ε₁ first rises through zero at 0.84 eV, but with an ε₂ of 33 that is too damped to count as a plasmon. The lowest zero that is sharp, or has little loss, is the plasmon at 11.40 eV. By axis, the lowest plasmons are: none under 8 eV (a zero at 0.84 eV is too damped) across c and 5.27 eV (a zero at 0.26 eV is too damped) along c.", "Up to 8 eV, the mean ε₂ of the transitions between bands has a local peak of 5.9 at 6.0 eV. For light polarised across c, the ε₂ of the transitions between bands is already over 1 at 0.3 eV, the lowest energy that is looked at, so no onset is given. A clear window, in which it stays under 1 just above the plasmon, is looked for only where the plasmon lies under 5 eV.", "At 633 nm, by axis, ε is −13 + 22i across c and −2.4 + 24i along c. Depending on the polarisation, it reflects 68% across c and 58% along c, a contrast of 10 points.", "The absorption of a small sphere of it in water has no strong, clear peak between 0.5 and 5 eV, but rises to 83 μm² per μm³ by 5 eV. The sphere's plasmon needs ε₁ near −3.5 and a small ε₂.", "From 5.27 eV to 6.01 eV, ε₁ is negative for one polarisation and positive for another, and that is the widest of several such stretches. But to count as hyperbolic it has to be larger in size than ε₂ in both, and no such range is 0.05 eV wide. Within that stretch it comes nearest at 5.48 eV, where ε is −2.3 + 4.5i across c and 1.3 + 5.1i along c."]}, "run_times": {"this_property": ["r²SCAN single point with independent-particle optics (6 atoms, 588 k-points, 147-point k-mesh for the optics, 93 bands, k·p interpolation between the k-points): 39 s on 4 vCPUs (AMD EPYC)."]}}